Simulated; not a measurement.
{"formula": "Ba2CaReO6", "space_group": "P-1", "property": "band gap", "method": {"name": "HSE06, without phonons or spin–orbit coupling", "program": "our DFT code", "known_error": "In our one test on a magnet of a 4d or 5d metal HSE06's gap was about 2 eV wider than the measured one, and in 44 magnetic insulators of 3d metals it missed by 0.7 eV on average."}, "notes": ["Whether the gap is direct is judged in the zone of the magnetic cell, which is twice as large as the crystal's primitive cell and folds its bands.", "HSE06 with spin–orbit coupling isn't set up here for magnets.", "Spin–orbit coupling, which is left out, may change this gap.", "An atomic sphere holds only a third to three quarters of a 4d or 5d ion's spin.", "The remaining notes are on the crystal's structure and ground state.", "The crystal's structure is within 0.1 Å of space group R-3.", "The ground state's two gaps alone don't show whether spin–orbit coupling has inverted the bands.", "The magnetic orders were compared without spin–orbit coupling, which is strong on Re, and can change which is lowest.", "r²SCAN can choose the wrong magnetic order, or give one to a crystal that really has none."], "caution": "Some of these results are doubtful; see the notes after them.", "structure": {"cell": {"a": 5.902, "b": 5.903, "c": 5.905, "alpha": 60.42, "beta": 60.38, "gamma": 60.36}, "sites": [["Ba", "2i", 0.2501, 0.2501, 0.2503], ["Ca", "1a", 0, 0, 0], ["Re", "1h", 0.5, 0.5, 0.5], ["O", "2i", 0.2517, 0.2912, 0.7331], ["O", "2i", 0.2704, 0.7508, 0.7061], ["O", "2i", 0.2903, 0.7276, 0.2528]], "relaxed_in": "r²SCAN", "starting_structure": "a measured one from the Crystallography Open Database"}, "values": {"band_gap_eV": 1.23, "gap_type": "indirect", "least_direct_gap_eV": 1.33, "band_gap_with_spin_orbit_eV": null, "sizes_of_the_largest_moments_within_atomic_spheres_μB": {"Re": 0.44}}, "ground_state": {"method": "r²SCAN", "program": "our DFT code", "energy_above_hull_meV_per_atom": 0, "band_gap_eV": 0.09, "band_gap_with_spin_orbit_eV": 0.05, "magnetic_order": "antiferromagnetic", "kind_of_order_is_decided_in_this_method": false}, "repeats": [{"of": "relaxation and ground state", "report": ["Where the record gives no value, any figure that this repeat has for it isn't a value either.", "VASP relaxed Ba₂CaReO₆ again in r²SCAN, from our DFT code's structure but with its own starting spins, with VASP's own PAW files and energies of the elements. Our DFT code's values are in brackets.", "It has space group R-3, where our DFT code's has space group P-1 (within 0.1 Å of space group R-3), and no atom shifted by more than 0.013 Å within the cell.", "Formation energy: −2.789 eV per atom (−2.780).", "Volume: 14.68 Å³ per atom (14.68).", "Gap in HSE06: 1.12 eV (1.23).", "Gap in r²SCAN: 0.00 eV (0.09).", "Net moment: 1.00 μB per formula unit (0.00).", "Largest site moment: 0.45 μB (0.38).", "Magnetism: undecided, since the lowest states are too close to rank with confidence. One has opposed spins and no net moment, and the results here are for another, which is ferromagnetic, with a net moment of 1.00 μB per formula unit (μ₀M = 0.079 T). The moments within atomic spheres, whose radii are about 0.4 of each atom's shortest bond and so grow with it, are Re 0.45 μB.", "This is the lowest state found from 14 collinear starts. On the structure relaxed from parallel spins, rougher runs with fewer k-points give the states these energies in meV per Re, by the share of Re–Re pairs that are opposed: 1/6 at 5.91 Å, −2.0; parallel, 0; 1/3 at 5.91 Å, +2.6; all at 5.91 Å, +7.4. With each relaxed and with the full k-points, the best other state lies 0.1 meV per Re higher. The list leaves out further states, from +8.9 up."], "run_times": {"this_calculation": ["The learned potential PET-OMat, finite-difference Hessian to precondition DFT's relaxation, 4 runs: from 10 s to 12 s (both of those: 20 atoms) on 4 vCPUs, summing to 44 s."]}}, {"of": "a hybrid functional", "report": ["Where the record gives no value, any figure that this repeat has for it isn't a value either.", "VASP repeated HSE06 on the ground state's structure, at the same band edges, and found a gap of 1.18 eV. It ran on a coarse k-mesh. Its gap is corrected by the change in our DFT code's from that mesh to a finer one, which is −0.04 eV and is included in that figure.", "Moments in HSE06: Re 0.44 (0.38 before) μB, with a net moment of 0.00 μB per formula unit."], "run_times": {"this_calculation": ["Our DFT code, HSE06 single point with band energies (20 atoms, 4 k-points, bands at 3 k-points, spin-polarised): 27 s on 16 vCPUs (AMD EPYC)."]}}], "notes_on_the_results": {"notes": ["HSE06 can hold up moments and open a false gap in a compound of a 4d or 5d metal that is really a metal, as many ruthenates and molybdates are.", "The remaining notes are on the crystal's structure and ground state.", "The crystal's relaxation began in space group I4/m with 10 atoms in the primitive cell, and didn't keep that symmetry."]}, "run_times": {"this_property": ["Our DFT code, HSE06 single point with band energies, 2 runs (20 atoms, 24 k-points, spin-polarised): 67 s (bands at 14 k-points) and 1.8 min (bands at 13 k-points) on 16 vCPUs."]}}